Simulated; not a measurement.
{"formula": "Y10Sn3Sb3", "space_group": "P-62m", "property": "electric field gradients and quadrupole couplings", "method": {"name": "r²SCAN", "program": "dft", "known_error": "In our tests on 74 crystals, 83 quadrupole couplings of various elements lay typically 10% from the measured ones, and within 25% four times in five, though small ones can be far off."}, "notes": ["The gradients are for atoms at rest. Vzz is the tensor's principal value of largest size. A coupling is the size of eQVzz/h, for the isotope's tabulated quadrupole moment Q (Stone, IAEA, INDC(NDS)-0833, 2021). A site's number counts its element's sites in the structure's order.", "Spin–orbit coupling is left out, which can move the gradients at and beside Sn and Sb. In our tests it moved some heavy elements' by next to nothing, and Bi's in Bi₂Se₃ by over half."], "caution": "Some of these results are doubtful; see the notes after them.", "values": {"sites": {"Y1": {"Vzz_1e21_V_per_m2": -6.21, "asymmetry": 0.88}, "Y2": {"Vzz_1e21_V_per_m2": -3.39, "asymmetry": 0.44}, "Y3": {"Vzz_1e21_V_per_m2": 2.22, "asymmetry": 0.0}, "Sn": {"Vzz_1e21_V_per_m2": 9.87, "asymmetry": 0.09}, "Sb": {"Vzz_1e21_V_per_m2": 8.32, "asymmetry": 0.07, "Vzz_axis": "along c", "isotope": "121Sb", "quadrupole_coupling_size_MHz": 109, "highest_NQR_line_MHz": 32.8}}}, "structure": {"cell": {"a": 8.96, "c": 6.474}, "sites": [["Y", "3f", 0.2431, 0, 0], ["Y", "3g", 0.7559, 0, 0.5], ["Y", "4h", "1/3", "2/3", 0.2505], ["Sn", "3f", 0.6088, 0, 0], ["Sb", "3g", 0.3898, 0, 0.5]], "relaxed_in": "r²SCAN", "starting_structure": "a calculated one from the Alexandria database"}, "ground_state": {"method": "r²SCAN", "program": "dft", "energy_above_hull_meV_per_atom": 0, "magnetic_order": "none", "kind_of_order_is_decided_in_this_method": false}, "notes_on_the_results": {"notes": ["By Löwdin's projections, Sb's p orbital along the axis of Vzz holds 1.25 electrons, and the two across it 1.30 each on average. These counts move charge from anions to cations, so they compare only between sites with like neighbours, and to about 0.03 electron. In our tests an imbalance of under 0.2 electron followed the gradient poorly.", "At Y1, Y2, Y3 and Sn, a coarser mesh of k-points may change the gradient by up to a quarter, or by 0.04 × 10²¹ V/m² where it is small.", "Where the asymmetry is near 1, Vzz's sign and axis say little.", "The remaining notes are on the crystal's structure and ground state.", "The magnetic order is undecided, since the lowest states are too close to rank with confidence."]}, "run_times": {"this_property": ["r²SCAN single point with electric field gradients, 2 runs (16 atoms): 19 s (288 k-points) and 25 s (490 k-points) on 16 vCPUs (AMD EPYC).", "r²SCAN single point (16 atoms, 288 k-points): 26 s on 16 vCPUs (AMD EPYC).", "Together these used 19 vCPU-minutes."]}}